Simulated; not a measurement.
{"step": "CH2NH* → CH2N* + H*", "face": "Rh(111)", "about": "Part of a network of reactions for the thermal atomic layer deposition of Rh on itself. The slab was cut from the crystal at rev-vdW-DF2's lattice (a = 3.811 Å), and is 6.6 Å thick, with its lowest 50% of atoms held. In rev-vdW-DF2's tests of this slab with Cl, CO and an adatom, a finer k-mesh than the energies' moved an energy of adsorption by up to 0.01 eV (0.6%), a wider cell (where the site was the same) by 0.04 eV (2.1%), and more held layers by 0.06 eV (3.0%), where the percentages are of those energies' mean size. The clean slab has no moment in rev-vdW-DF2, but r²SCAN+rVV10 has a magnetic state that is 3 meV an atom lower, which isn't used.", "method": "Plane-wave PAW DFT in our DFT code. rev-vdW-DF2 made the structures and vibrations, from starts that learned potentials proposed, and r²SCAN+rVV10, optB88-vdW and RPBE are single points on those structures. optB88-vdW is close kin to rev-vdW-DF2, so their agreement shows little, and RPBE has no dispersion, so it binds large fragments too weakly. A star marks what is adsorbed. Each fragment is alone in its cell on a clean face, where a film that grows is crowded and rough. Energies are electronic, with no zero-point energy unless they say so. The slab is Rh64, with its lowest 32 atoms held, in a cell of 1.01 nm² by 22.5 Å, with a dipole correction. Its k-mesh is 2×2 shifted for structures and 3×3 shifted for energies, which are extrapolated from a Gaussian smearing of 0.2 eV. Each energy had a search for lower electronic states. rev-vdW-DF2's also tested for a magnet, and the other methods have spin only where it found one. Wavenumbers are with the slab held still, so by the reduced mass the stretch of a bond to one of its atoms is too low, by up to about half where that atom is much the lighter. Reactants and products are each at their lowest found, and apart, from runs that aren't among those timed here. Free molecules and solids were relaxed in rev-vdW-DF2 too, in cells and meshes of their own, and each method has one cutoff for them and the slab. Atoms count as bonded within 1.22 times the sum of their covalent radii plus 0.1 Å, and hollows of different stacking aren't told apart.", "search": "The learned potential PET-MAD began 18 scans and 40 guesses with the bonds half made, and refined the lowest, which it also tried at 24 other places. Another learned potential climbed from 32 copies of the lowest tops. DFT tried 3 of the lowest paths, and a lower one may exist. Moves between sites and conformers are taken to be faster than the step. One calculator jumped between all these structures, which is the likely cause of any warning on its trajectory's energy.", "known_errors": ["Against 15 barriers of small molecules on Ru, Rh, Ir and NiAl, derived from measurements (three are those of functionals that match molecular beams, one of them RPBE), the mean absolute error was 0.41 eV (46% of the mean size) in rev-vdW-DF2, 0.50 (55%) in r²SCAN+rVV10, 0.35 (39%) in optB88-vdW and 0.16 (18%) in RPBE. On average rev-vdW-DF2 put the 7 from the gas 0.56 eV (77%) too low, the 5 splittings on the surface 0.29 eV (31%) too low and the 3 recombinations 0.28 eV (22%) too high. In rev-vdW-DF2, 29 differences between them of over 0.2 eV (0.87 on average) were 58% off, and 86% had the right sign. So rev-vdW-DF2 missed our pass mark (0.2 eV and 25%, with differences under 50% off and 85% right in sign). RPBE met it. Trends between faces are barely tested. No measured case had a halogen, a precursor or a large ligand, or was on Mo or a silicide.", "A random 162 steps were searched again on PET-MAD alone, about three times as hard and from another seed. In rev-vdW-DF2 its top was over 0.1 eV lower (about 14% of a typical barrier) in 24, and that much higher in 11. Only 10 of the lower ones were converged saddles that lead to the products, and those were at most 0.5 eV lower.", "As a test of the program alone, VASP made r²SCAN+rVV10 single points on the same structures for 1099 steps of smaller fragments without spin. Its barriers differed from our DFT code's by a mean 0.004 eV (0.6% of their mean size), and by at most 0.03."], "outcome": "The top is a saddle that was converged on DFT's forces, with a negative curvature along its mode. DFT relaxations from its two sides gave the structures before and after it. Those could stop at 0.05 eV/Å, so either may be a shelf and no true minimum.", "top_above_the_reactants_eV": {"rev-vdW-DF2": 1.01, "r²SCAN+rVV10": 1.0, "optB88-vdW": 1.07, "RPBE": 1.08, "range": "0.08 eV, 8% of their mean size (0.07 eV without RPBE)"}, "top_above_the_free_molecule_eV": {"rev-vdW-DF2": -0.7, "r²SCAN+rVV10": -0.95, "optB88-vdW": -0.57, "RPBE": 0.27, "range": "1.22 eV, 196% of their mean size (0.38 eV without RPBE)", "signs": "differ, but only by RPBE's"}, "reaction_energy_eV": {"rev-vdW-DF2": -0.19, "r²SCAN+rVV10": -0.28, "optB88-vdW": -0.14, "RPBE": -0.14, "range": "0.14 eV, 75% of their mean size (0.14 eV without RPBE)", "signs": "agree"}, "rates": {"about": "By transition-state theory, at kT/h over the highest in free energy of the top and the two sides, with no tunnelling, diffusion or count of equivalent paths. Where two fragments meet, a constant is per site, and is to be multiplied by both coverages. The adsorbate's atoms vibrate harmonically on a rigid slab, with imaginary modes and those under 50 cm⁻¹ raised to that, which understates the entropy of what is loosely bound.", "°C": [200, 300, 400], "forward": {"rev-vdW-DF2_zero_point_change_to_the_top_eV": -0.16, "rev-vdW-DF2_prefactor_over_the_top_at_300_°C_per_s": "1.5e+13", "log10_rate_constant_per_s": {"rev-vdW-DF2": [4.0, 5.7, 6.9], "r²SCAN+rVV10": [4.2, 5.8, 7.0], "optB88-vdW": [3.4, 5.2, 6.5], "RPBE": [3.3, 5.1, 6.4], "range": [0.9, 0.7, 0.6], "range_without_RPBE": [0.8, 0.6, 0.5]}}, "backward": {"rev-vdW-DF2_zero_point_change_to_the_top_eV": -0.02, "rev-vdW-DF2_prefactor_over_the_top_at_300_°C_per_s": "1.2e+13", "log10_rate_constant_per_s": {"rev-vdW-DF2": [0.4, 2.7, 4.3], "r²SCAN+rVV10": [-0.3, 2.1, 3.7], "optB88-vdW": [0.4, 2.7, 4.3], "RPBE": [0.3, 2.6, 4.2], "range": [0.7, 0.6, 0.6], "range_without_RPBE": [0.7, 0.6, 0.6]}}, "from_the_gas": {"about": "Of an ideal gas that is trapped at every collision, and then either leaves or takes this step, on 15 sites a nm².", "collisions_per_site_and_s_at_10_Pa": [15000.0, 14000.0, 13000.0], "log10_chance_per_collision": {"rev-vdW-DF2": [0.0, 0.0, 0.0], "r²SCAN+rVV10": [0.0, 0.0, 0.0], "optB88-vdW": [0.0, 0.0, -0.1], "RPBE": [-6.5, -6.1, -5.7], "range": [6.5, 6.1, 5.7], "range_without_RPBE": [0.0, 0.0, 0.1]}}}, "in_rev-vdW-DF2": {"apart": {"CH2NH*": "C to 1 Rh; N to 2 Rh", "CH2N*": "C to 1 Rh; N to 3 Rh", "H*": "H to 3 Rh"}, "along_the_path": {"before": {"eV_against_the_top_on_the_structures_mesh": -0.69, "parting_N4–H5_Å": 1.03, "bonded": "C to 1 Rh; N to 2 Rh"}, "top": {"eV_against_the_top_on_the_structures_mesh": 0.0, "parting_N4–H5_Å": 1.4, "bonded": "C to 1 Rh; N to 3 Rh; H to 1 Rh"}, "after": {"eV_against_the_top_on_the_structures_mesh": -1.19, "parting_N4–H5_Å": 3.19, "bonded": "C to 1 Rh; N to 3 Rh; H to 3 Rh"}}, "at_the_top": {"bonds_to_the_slab_Å": {"C1–Rh(s)": [2.12], "N4–Rh(s)": [2.02, 2.07, 2.12], "H5–Rh(s)": [1.66]}, "own_bonds_Å": {"C1–H2": 1.09, "C1–H3": 1.09, "C1–N4": 1.38}, "bader_charge_e": -0.32, "bader_charges_e": {"C1": 0.33, "H2": 0.07, "H3": 0.07, "N4": -0.94, "H5": 0.15}, "work_function_eV": {"clean": 5.43, "with_it": 4.92}, "d_band_centre_of_the_bonded_atoms_when_clean_eV": -1.77, "largest_move_of_a_slab_atom_Å": 0.14, "wavenumbers_cm-1": "1132i 170 233 364 389 406 532 659 905 1081 1177 1416 1752 2988 3086", "structure_Å": "C1 0.00 0.00 2.16; H2 -0.66 -0.67 2.71; H3 0.25 0.96 2.63; N4 0.99 -0.57 1.38; H5 1.17 -1.92 1.73; Rh(s) -0.51 0.24 0.11; Rh(s) 0.93 -2.21 0.11; Rh(s) 2.31 0.21 0.08"}}, "notes": ["No barrier was sought between the gas and its adsorbed state."], "run_times": ["a search for a fragment's poses with the learned potential PET-MAD (69 atoms): 109 s on 16 vCPUs (Intel Xeon).", "a search for a step's saddles with the learned potential PET-MAD (69 atoms): 1,154 s on 16 vCPUs (AMD EPYC).", "rev-vdW-DF2 search for a saddle and its ends in our DFT code, with the learned potential PET-MAD choosing the steps (69 atoms): 664 s on 16 vCPUs (AMD EPYC).", "rev-vdW-DF2 relaxation of a slab in our DFT code (64 atoms): 27 s on 16 vCPUs (AMD EPYC).", "rev-vdW-DF2 single point on a slab in our DFT code, with a search for lower electronic states, 3 runs (64 to 69 atoms): 21 to 264 s each on 16 vCPUs (AMD EPYC).", "r²SCAN+rVV10 single point on a slab in our DFT code, with a search for lower electronic states, 2 runs (64 to 69 atoms): 103 to 203 s each on 16 vCPUs (AMD EPYC).", "optB88-vdW single point on a slab in our DFT code, with a search for lower electronic states, 2 runs (64 to 69 atoms): 43 to 72 s each on 16 vCPUs (AMD EPYC).", "RPBE single point on a slab in our DFT code, with a search for lower electronic states, 2 runs (64 to 69 atoms): 26 to 50 s each on 16 vCPUs (AMD EPYC).", "searches for saddles and their ends with a learned potential, and not DFT (69 atoms): 13 s on one shared H100.", "rev-vdW-DF2 force constants of an adsorbate by finite differences in our DFT code (69 atoms): 534 s on 16 vCPUs (AMD EPYC)."]}